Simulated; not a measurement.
{"formula": "La5AuGe2", "space_group": "I4/mcm", "property": "plasma frequency and Fermi velocity", "method": {"name": "r²SCAN", "program": "The DFT code and BoltzTraP2 26.3.1", "known_error": "In our tests on 28 metals, its plasma frequencies missed the measured ones by 13% in the median and were mostly too high, most of all in the magnets Fe and FeSn, at 1.7 and 2.6 times the measured."}, "notes": ["BoltzTraP2 interpolated the bands from 726 irreducible k-points. The sums over the Fermi surface are at 300 K, without spin–orbit coupling. The plasma frequency is Drude's, unscreened. All electrons are taken to have one mean free path λ, which isn't calculated. Correlations that make electrons heavier are left out.", "These are the figures of the magnetic order that is given, and can change much with that order."], "caution": "The crystal's structure or ground state is in some doubt; see the notes after the results.", "values": {"plasma_frequency_eV": 1.96, "rms_fermi_velocity_1e5_m_per_s": 2.49, "resistivity_times_mean_free_path_1e-16_ohm_m2": 34.9, "lowest_plasma_frequency_eV": 1.81, "highest_plasma_frequency_eV": 2.22, "resistivity_times_mean_free_path_along_best_axis_1e-16_ohm_m2": 30.1, "resistivity_times_mean_free_path_along_worst_axis_1e-16_ohm_m2": 37.9, "spin_polarisation_of_current_percent": 14}, "structure": {"cell": {"a": 8.581, "c": 12.42}, "sites": [["La", "4c", 0, 0, 0], ["La", "16l", 0.1618, 0.6618, 0.1519], ["Au", "4a", 0, 0, 0.25], ["Ge", "8h", 0.3574, 0.8574, 0]], "relaxed_in": "r²SCAN", "starting_structure": "a calculated one from the Alexandria database"}, "ground_state": {"method": "r²SCAN", "program": "dft", "energy_above_hull_meV_per_atom": 63, "magnetic_order": "ferromagnetic", "kind_of_order_is_decided_in_this_method": false}, "notes_on_the_results": {"notes": ["The plasma frequency is 1.81 eV in the ab plane and 2.22 along c, with a root mean square of 1.96.", "The resistivity times λ is 37.9 × 10⁻¹⁶ Ω m² in the ab plane and 30.1 along c, with a harmonic mean of 34.9.", "The mean plasma frequency is 1.48 eV for the majority spin and 1.29 eV for the minority spin, which add in squares. In these sums the two spins have 0.42 and 0.25 states per eV and atom, with root-mean-square velocities of 2.38 and 2.67 × 10⁵ m/s. With one relaxation time, the current's spin polarisation is 14%, in favour of the majority spin.", "The remaining notes are on the crystal's structure and ground state.", "The crystal's relaxation moved far from the starting structure.", "DFT often gives a metal weak moments that the real one lacks, so this one's may not be real."]}, "run_times": {"this_property": ["r²SCAN single point with band energies, 10 runs (16 atoms, 200 k-points, spin-polarised): from 56 s (bands at 59 k-points) to 4.0 min (bands at 320 k-points) on 16 vCPUs (Intel Xeon), summing to 25 min.", "BoltzTraP2, band interpolation and Boltzmann transport, 5 runs (16 atoms, 19 bands): from 4 s (126 irreducible k-points) to 13 s (726 irreducible k-points) on 4 vCPUs (AMD EPYC), summing to 33 s.", "Together these used 6.7 vCPU-hours."]}}